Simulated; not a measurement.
{"formula": "CsCaScF6", "space_group": "Imma", "property": "relaxed structure and formation energy", "method": {"name": "r²SCAN", "program": "dft", "known_error": "On oxides and halides in our tests, it missed measured formation enthalpies by 0.07 eV per atom and volumes by 1% on average. Its competing phases and elements may have used any of our builds. Put on one zero, their energies agreed within 0.13 meV per atom in nine of ten, but about one magnetic run in fifty ended in another state."}, "notes": ["A learned potential took the relaxation's first steps, and DFT finished it. No distortion of lower symmetry was looked for, except any that an order of spins or orbitals brings, so the crystal may be unstable against one.", "The hull is built from a list of measured and predicted phases of these elements, in the same method. Most of those were relaxed by a learned potential and then loosely by DFT, which in a few left the potential's cell as it was.", "In our tests the cohesive energies of 22 transition metals missed by 0.4 eV per atom on average, and a compound carries its elements' errors in proportion.", "A label such as F1 counts that element's sites, in the structure's order.", "The formation energy is relative to bcc Cs, fcc Ca, hcp Sc (ferromagnetic in r²SCAN, unlike the real metal; the moments lower that metal by about 40 meV per Sc atom) and F₂ molecules.", "Our list of phases has no other structure of this formula, so none was compared.", "The gap of a halide in r²SCAN is typically 25 to 35% too narrow, by our tests."], "values": {"formation_energy_eV_per_atom": -3.979, "energy_above_hull_meV_per_atom": 36, "cohesive_energy_eV_per_atom": 5.32, "band_gap_eV": 7.08, "gap_is_direct": false, "least_direct_gap_eV": 7.1, "density_g_per_cm3": 3.21, "volume_Å3_per_atom": 19.08, "magnetic_order": "none", "dimensions_of_bonding": 3, "is_polar": false, "nearest_neighbours_Å": {"Sc–F": 2.0, "Ca–F": 2.22, "Cs–F": 3.06}, "neighbours": {"Cs": "6 F (1 at 3.06, 4 at 3.38 and 1 at 3.75 Å) [6 more F at 3.89 to 3.96 Å]", "Ca": "6 F (2 at 2.22 and 4 at 2.26 Å) [CaF₆ octahedron, angles 83 to 97°]", "Sc": "6 F (4 at 2.00 and 2 at 2.03 Å) [ScF₆ octahedron]", "F1": "2 Sc at 2.03 Å (153° apart) and 1 Cs at 3.75 Å", "F2": "2 Ca at 2.22 Å (126° apart) and 1 Cs at 3.06 Å", "F3": "1 Sc at 2.00 Å, 1 Ca at 2.26 Å and 1 Cs at 3.38 Å"}, "shortest_distances_of_other_pairs_Å": {"Ca–Sc": 3.92, "Sc–Sc": 3.94, "Ca–Ca": 3.94}, "lowest_mixture_of_other_formulas": [{"formula": "CsScF4", "space_group": "Pmmn", "share_of_atoms": 0.667, "formation_energy_eV_per_atom": -3.9, "structure_is_by_analogy": true}, {"formula": "CaF2", "space_group": "Fm-3m", "share_of_atoms": 0.333, "formation_energy_eV_per_atom": -4.245, "structure_is_from": "the Materials Project"}], "energy_above_that_mixture_meV_per_atom": 36}, "structure": {"cell": {"a": 7.881, "b": 7.888, "c": 11.052}, "sites": [["Cs", "4e", 0, 0.25, 0.6315], ["Ca", "4a", 0, 0, 0], ["Sc", "4c", 0.25, 0.25, 0.25], ["F", "4e", 0, 0.25, 0.2924], ["F", "4e", 0, 0.25, 0.9085], ["F", "16j", 0.2147, 0.0695, 0.1256]], "relaxed_in": "r²SCAN", "before_relaxation": {"source": "a calculated one from the Alexandria database", "space_group": "Imma", "cell": {"a": 7.976, "b": 7.991, "c": 11.21}, "sites": [["Cs", "4e", 0, 0.25, 0.6341], ["Ca", "4a", 0, 0, 0], ["Sc", "4c", 0.25, 0.25, 0.25], ["F", "4e", 0, 0.25, 0.292], ["F", "4e", 0, 0.25, 0.9086], ["F", "16j", 0.2138, 0.0701, 0.126]]}}, "notes_on_the_results": {"notes": ["Through its 6 F, Ca shares corners with 2 Ca (Ca–F–Ca 126°) and 4 Sc. Through its 6 F, Sc shares corners with 4 Ca and 2 Sc (Sc–F–Sc 153°). That count leaves out Cs.", "No moments survive from a start with parallel spins.", "The band gap is indirect, from the zone-boundary point k = (0, 0, 1) to Γ. The least direct gap lies at Γ. Here k is in the reciprocal axes of the conventional cell."]}, "run_times": {"relaxation_and_ground_state": ["The learned potential PET-MAD, first guess at the structure, which DFT may not use (18 atoms): 16 s on 4 vCPUs (Intel Xeon).", "r²SCAN single point, 2 runs (18 atoms): 16 s (3×3×3 k-mesh, spin-polarised) and 32 s (5×5×5 k-mesh) on 4 vCPUs (Intel Xeon).", "r²SCAN relaxation (18 atoms, 3×3×3 k-mesh, 6 steps): 14 s on 4 vCPUs (Intel Xeon).", "r²SCAN single point with band energies (18 atoms, 3×3×3 k-mesh, bands at 48 k-points): 22 s on 16 vCPUs (Intel Xeon).", "r²SCAN single point with band energies (18 atoms, 3×3×3 k-mesh, bands at 10 k-points): 7 s on 4 vCPUs (AMD EPYC).", "Together these used 12 vCPU-minutes."]}}